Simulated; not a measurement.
{"formula": "ZnGa2Se2S2", "space_group": "C2", "property": "Raman spectrum", "method": {"name": "harmonic modes at Γ, from force constants, Born charges and Raman tensors by perturbation theory in r²SCAN, with Placzek's formula for a powder's areas at 532 nm and 300 K, off resonance", "program": "The DFT code, with our own scripts for the modes, their symmetries and their areas", "known_error": "In our tests on 40 insulators, half of 110 measured Raman lines were met within 1.4%, and nine in ten within 7%; the line of largest area was the one that is measured strongest in 8 of 10 crystals (whose spectra we took from memory), and no efficiency was set against a measured one."}, "notes": ["Strongest means of largest area. Widths aren't calculated, and a narrow line may stand taller.", "Only a few kinds of bond are examined in naming a mode's motion, so it may also stretch others.", "Stability away from Γ wasn't calculated.", "The remaining notes are on the crystal's structure and ground state.", "The gap in r²SCAN is typically 20 to 30% too narrow, by our tests."], "caution": "Some of these results are doubtful; see the notes after them.", "values": {"lines_allowed_by_symmetry": 18, "strongest_line_cm-1": 137, "strongest_line_percent_of_area": 27, "strongest_line_efficiency_1e-9_per_cm_per_sr": 820, "total_efficiency_1e-9_per_cm_per_sr": 3000, "lines": [{"frequency_cm-1": 88, "symmetry": "B", "area_percent_of_strongest": 17, "kinetic_energy_and_motion": "Se 41%, Zn 33%, Ga 17%"}, {"frequency_cm-1": 100, "symmetry": "A", "area_percent_of_strongest": 3, "kinetic_energy_and_motion": "Zn 44%, Ga 30%, Se 21%"}, {"frequency_cm-1": 101, "symmetry": "B", "area_percent_of_strongest": 5, "kinetic_energy_and_motion": "Zn 32%, Ga 28%, Se 21%"}, {"frequency_cm-1": 114, "symmetry": "B", "area_percent_of_strongest": 12, "kinetic_energy_and_motion": "Ga 53%, Se 34%"}, {"frequency_cm-1": 133, "symmetry": "B", "area_percent_of_strongest": 14, "kinetic_energy_and_motion": "Ga 49%, S 27%, Zn 21%"}, {"frequency_cm-1": 137, "symmetry": "A", "area_percent_of_strongest": 100, "kinetic_energy_and_motion": "Se 68%, Ga 30%"}, {"frequency_cm-1": 191, "symmetry": "A", "area_percent_of_strongest": 99, "kinetic_energy_and_motion": "S 46%, Ga 26%, Se 22%"}, {"frequency_cm-1": 195, "symmetry": "B", "area_percent_of_strongest": 5, "kinetic_energy_and_motion": "Zn 52%, Se 42%"}, {"frequency_cm-1": 209, "symmetry": "A", "area_percent_of_strongest": 63, "kinetic_energy_and_motion": "Se 74%, Zn 16%"}, {"frequency_cm-1": 234, "symmetry": "A", "area_percent_of_strongest": 13, "kinetic_energy_and_motion": "Se 69%, Ga 23%"}, {"frequency_cm-1": 241, "symmetry": "B", "area_percent_of_strongest": 4, "kinetic_energy_and_motion": "Ga 55%, Se 45%"}, {"frequency_cm-1": 252, "symmetry": "B", "area_percent_of_strongest": 8, "kinetic_energy_and_motion": "S 58%, Zn 26%, Ga 16%; stretches Zn–S"}, {"frequency_cm-1": 259, "symmetry": "B", "area_percent_of_strongest": 4, "kinetic_energy_and_motion": "Ga 61%, Se 38%"}, {"frequency_cm-1": 263, "symmetry": "A", "area_percent_of_strongest": 4, "kinetic_energy_and_motion": "S 44%, Ga 35%"}, {"frequency_cm-1": 318, "symmetry": "B", "area_percent_of_strongest": 3, "kinetic_energy_and_motion": "S 68%, Ga 30%; stretches Ga–S"}, {"frequency_cm-1": 322, "symmetry": "A", "area_percent_of_strongest": 9, "kinetic_energy_and_motion": "S 89%; stretches Ga–S and Zn–S"}, {"frequency_cm-1": 339, "symmetry": "B", "area_percent_of_strongest": 2, "kinetic_energy_and_motion": "S 78%, Ga 22%; stretches Ga–S"}, {"frequency_cm-1": 343, "symmetry": "A", "area_percent_of_strongest": 4, "kinetic_energy_and_motion": "S 87%; stretches Ga–S"}], "optical_modes_by_where_symmetry_allows_them": {"Raman and infrared": "8A + 10B"}, "mean_electronic_permittivity": 6.11}, "structure": {"cell": {"a": 7.623, "b": 10.638, "c": 5.431, "beta": 134.11}, "sites": [["Zn", "2a", 0, 0, 0], ["Ga", "2a", 0, 0.4975, 0], ["Ga", "2b", 0, 0.7401, 0.5], ["Se", "4c", 0.2324, 0.3619, 0.4951], ["S", "4c", 0.2434, 0.6241, -0.0026]], "relaxed_in": "r²SCAN", "starting_structure": "a calculated one from the Open Quantum Materials Database"}, "ground_state": {"method": "r²SCAN", "program": "dft", "energy_above_hull_meV_per_atom": 6, "magnetic_order": "none"}, "notes_on_the_results": {"notes": ["The line at 191 cm⁻¹ is 99% as strong as the strongest, so a small error could make them change places.", "In the vibration at 137 cm⁻¹, with the largest move of an atom taken as 0.1 Å, the first-order changes of length include 0.00 to +0.03 Å for Ga–S (2.30 Å long), 0.00 to +0.02 Å for Ga–Se (2.40 to 2.41 Å long) and +0.04 Å for Zn–Se (2.46 Å long).", "For the three strongest lines, the sites with at least 15% of the kinetic energy are: Se (68%) and Ga2 (29%) in the A line at 137 cm⁻¹; S (46%), Ga2 (24%) and Se (22%) in the A line at 191 cm⁻¹; Se (74%) and Zn (16%) in the A line at 209 cm⁻¹. An element's sites are numbered in the structure's order.", "With a least direct gap of only 2.33 eV in r²SCAN, the Raman strengths are rough, and in our test a gap of 1.2 eV gave ZnO the wrong strongest line. They grow fast as a gap narrows, so any error in the gap shows in them, and a laser of 2.33 eV that is near the real gap, or above it, gives other strengths, by resonance.", "Polar modes are given at their transverse frequencies, with only the Raman area that is scattered within about 15 cm⁻¹ of those. Their longitudinal and oblique waves scatter at other frequencies, up to 367 cm⁻¹, and are left out of the lines, the total and the shares."]}, "run_times": {"this_property": ["r²SCAN DFPT Γ-point phonons, permittivity and Born charges with their ground state (7 atoms, 96 k-points, further k-points of its own for the field's response): 79 s on 16 vCPUs (Intel Xeon).", "r²SCAN DFPT Raman tensors and χ⁽²⁾ with their ground state (7 atoms, 80 k-points, 441-point k-mesh for the density and further k-points of its own for the field's response): 3.0 min on 16 vCPUs (Intel Xeon).", "Together these used 68 vCPU-minutes."]}}